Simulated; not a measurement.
{"formula": "AgVTeO5", "space_group": "P2_1/c", "property": "surface energy and band edges", "of": {"face": "(0 0 1)", "termination": "half a plane of O, with Te at 0.56 Å, Ag at 1.21 Å, O at 1.38 Å, O at 2.10 Å, O at 2.29 Å, V at 2.66 Å, half a plane of O at 3.07 Å and 2 O at 3.36 Å beneath it as cut"}, "method": {"name": "r²SCAN on a slab, with HSE06 for the band edges that are marked so", "program": "dft", "known_error": "In our tests on ten faces, ionisation energies were on average 0.4 eV off in HSE06 and 0.8 in r²SCAN, and up to 1.1 and 1.7 too low (MgO), and seven faces' affinities 0.3 and 0.4 eV off on average, and up to 0.9 and 1.2; the surface energy is untested."}, "notes": ["The band edges are the crystal's own, and leave out the face's states in the gap.", "The cut isn't flat, but goes round some atoms.", "The cut breaks 6.0 Te–O (2.12 Å) and 3.0 Ag–O (2.36 Å) bonds per nm², besides 9.0 Ag–O (2.75 to 2.81 Å) contacts, for the two new faces together.", "The slab is bare and stoichiometric. A learned potential (PET-OMat) chose its cut and starting positions, from which r²SCAN relaxed it, with its middle held. A reconstruction may have been missed.", "The values leave out spin–orbit coupling.", "The remaining notes are on the crystal's structure and ground state.", "r²SCAN puts Cu's and Ag's filled d levels too high, so such a compound's gap is typically 0.8 to 1.5 eV too narrow, and can close."], "structure": {"cell": {"a": 5.73, "b": 11.64, "c": 6.83, "beta": 102.21}, "sites": [["Ag", "4e", 0.1982, 0.2181, 0.1971], ["V", "4e", 0.3199, 0.6221, 0.5854], ["Te", "4e", 0.2436, 0.5602, 0.101], ["O", "4e", 0.1246, 0.0895, 0.5164], ["O", "4e", 0.1367, 0.7113, 0.6685], ["O", "4e", 0.1601, 0.5503, 0.3593], ["O", "4e", 0.4363, 0.5216, 0.7762], ["O", "4e", 0.4605, 0.1963, 0.9761]], "relaxed_in": "r²SCAN", "starting_structure": "a calculated one from the Materials Project", "slab": {"atoms": 96, "thickness_A": 20.0, "surface_cell": {"a": 5.73, "b": 11.64, "gamma": 90.0}}}, "values": {"surface_energy_J_per_m2": 0.51, "ionisation_energy_eV": 5.81, "electron_affinity_eV": 3.17, "ionisation_energy_hse06_eV": 6.59, "electron_affinity_hse06_eV": 2.75, "gap_at_face_eV": 2.39, "filled_surface_states_above_valence_top_eV": 0.25, "tensile_surface_stress_averaged_over_directions_N_per_m": 0.0, "outer_atoms_move_out_from_slab_middle_A": {"O": -0.27}}, "ground_state": {"method": "r²SCAN", "program": "dft", "energy_above_hull_meV_per_atom": 0, "magnetic_order": "none"}, "notes_on_the_results": {"notes": ["Another cut of this face gives 0.58 J/m²."]}, "run_times": {"this_property": ["The learned potential PET-OMat, first guess at the structure, which DFT may not use (32 atoms): 10 s on 4 vCPUs (AMD EPYC).", "The learned potential PET-OMat, screening and relaxations of candidate slabs, 4 runs: from 3.8 min (at most 128 atoms, 1 face) to 25 min (at most 128 atoms, 15 faces) on 16 vCPUs, summing to 39 min.", "r²SCAN relaxation in a fixed cell, 8 runs (cell with vacuum): from 35 s (32 atoms, 9 k-points, 10 steps) to 2.6 min (96 atoms, 6 k-points, 10 steps) on 16 vCPUs (Intel Xeon), summing to 14 min.", "r²SCAN single point, 4 runs (32 atoms): from 28 s (6 k-points, cell with vacuum) to 67 s (12 k-points, cell with vacuum) on 4 vCPUs (Intel Xeon), summing to 2.9 min.", "r²SCAN single point, 11 runs: from 11 s (64 atoms, 3 k-points, cell with vacuum) to 80 s (96 atoms, 8 k-points, cell with vacuum) on 16 vCPUs, summing to 6.6 min.", "r²SCAN single point with band energies, 4 runs (cell with vacuum): from 78 s (96 atoms, 8 k-points, bands at 18 k-points) to 3.7 min (96 atoms, 8 k-points, bands at 22 k-points) on 16 vCPUs, summing to 11 min.", "r²SCAN single point with band energies, 2 runs (32 atoms, bands at 1 k-point): 23 s (18 k-points) and 25 s (24 k-points) on 4 vCPUs (Intel Xeon).", "HSE06 single point with band energies (32 atoms, 24 k-points, bands at 3 k-points): 1.7 min on 16 vCPUs (Intel Xeon).", "HSE06 single point, 4 runs (cell with vacuum): from 24 s (32 atoms, 6 k-points) to 6.1 min (64 atoms, 6 k-points) on 16 vCPUs, summing to 10 min.", "Together these used 22 vCPU-hours.", "These runs were for 4 cuts of its faces together."]}}